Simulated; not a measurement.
{"property": "capture of carriers at a defect's level", "host": "α-quartz SiO₂", "formula": "SiO2", "space_group": "P3_221", "defect": "P on a site of O", "symbol": "P_O", "level": "(+4/+3)", "method": "Every value is calculated by DFT, and not measured, in our plane-wave PAW DFT code. Each is under its method's name: the screened hybrid HSE06; DD-r²SCAN, which is r²SCAN with a share of 1/ε∞ = 0.417 of unscreened exact exchange; the middle-range hybrid HISS; or plain r²SCAN, whose gap is too narrow. The cell has 144 sites, on r²SCAN's lattice, with one mean-value k-point and smooth cutoffs centred on 510 eV (HSE06 and HISS) and 540 eV (DD-r²SCAN and r²SCAN). Each charge's start came from a search of many sites, shapes and spins in r²SCAN and HSE06. HSE06 relaxed those starts. To find two states that a downhill path joins, one charge's structure is then given the other charge and relaxed. Each method relaxed both states at those spins, and followed each along the line through the minima, with closed shells kept unpolarised. Lower electronic states were searched for at both minima's structures, and not at the other points. The points take a looser SCF tolerance than the default, which moved a test's energy by under 0.2 meV. Where the carrier leaves its orbital on the defect, the difference of the two curves is extended as a straight line. Levels have Kumagai and Oba's correction (Phys. Rev. B 89, 195205), and count from that method's own band edges. The ions beyond the cell are added, as a second vibration that a point charge displaces, to the relaxation energies, Huang–Rhys factors, light, barriers and cross-sections. Cross-sections follow Alkauskas, Yan and Van de Walle (Phys. Rev. B 90, 075202), on each method's anharmonic curves. All take HSE06's electron–phonon coupling with the bands within 26 meV of the edge, uncorrected for the cell's charge, and a point charge's Sommerfeld factor at HSE06's harmonic mean mass. That analysis is by our own code. There is no spin–orbit coupling, dispersion term, vibrational entropy or narrowing of the gap by vibrations.", "lab_check": {"result": "This kind missed most of the marks that were set before it was compared with measurements. Only its levels passed. The figures are HSE06's, mostly for Si, Ge and GaN, and no gate oxide or silicon nitride was checked.", "levels": "Passed in HSE06 and DD-r²SCAN, and missed in the other two. 55 of 57 were found, and missed by 0.13 eV on average (10% of the gap), and by up to 0.67. DD-r²SCAN's missed by 0.13, HISS's by 0.18 and r²SCAN's by 0.28. Differences within a host missed by 0.14 eV, which is 90% of their mean size, though those over 0.2 eV had the right sign in 93% of pairs. The only three in oxides (Ga₂O₃ and ZnO) were all about 0.4 eV too shallow (34 to 71% of their depth). HSE06's gaps of GaN and AlN are 8% too narrow, and the other hybrids' 5 to 16% too wide. Oxides' gaps may be further off.", "relaxation_energies": "Missed. 20 were too large by 0.17 eV on average (53% of the measured mean), as an offset and not a factor, and the other hybrids' were larger still. In GaN about 0.07 eV of that comes from how the measured ones are defined. Changes within a host were good to 28%, and those over 0.1 eV had the right sign in 96% of pairs. Ten phonon energies were 37% too low, largely as they leave out the ions beyond the cell.", "light": "Missed. All 16 energies were too low, by 0.45 eV on average (17%; DD-r²SCAN's missed by 12% and HISS's by 11%) and by up to 1.3 in ZnO, though changes over 0.2 eV within a host all had the right sign. Ten widths in GaN were within 11% on average, but their order was unreliable.", "cross_sections": "Missed badly. 30 of 44 got a value. The 16 that release under three times their relaxation energy were off by a median factor of 10, and by up to 10⁵. The other 14 were off by a median factor of about 6,000, and by up to 10¹⁰ or more, nearly all too low, as were all 7 at attractive centres.", "barriers": "Missed. The cross-sections' own had a value for only 11, which missed by 0.02 eV on average, or as much as their size. Of the 16 classical barriers on the curves, 8 were under 0.1 eV, and the rest were 0.12 to 2.3 eV. So a high barrier or a small cross-section here doesn't show that the real capture is slow."}, "known_error": "A random sample, of 69 levels of 25 defects, was repeated in HSE06 in a cell about twice as large, at one k-point. In gaps over 2 eV the levels moved by 0.3% of the gap on average, the relaxation energies by 1.5% of their mean and the barriers by 5% of theirs. In narrower gaps those were 1.3%, 7% and 27%, the last mostly in a few cases. Cross-sections typically moved under twofold, but at worst by over 10⁵ (in Ge). By the later, fuller set of those repeats, about one in nine distances between the minima, and one in seven Huang–Rhys factors, moved by 10% or more. Searching 26 crossings in all coordinates changed their barriers by about 20% of their mean, and lowered 5 by over 0.1 eV. In a small cell, VASP's HSE06 repeated 172 sums of the two relaxation energies to 0.3% of their mean in the wider gaps, and to 0.5% in the narrower. In one more it ended in another electronic state, and was 55% higher. A barrier that rests on an extended curve is rough. Searching 47 defects again, with three times the random moves, found a state that was over 0.1 eV lower at 5 of their 154 stable charges (3%), all in oxides.", "definitions": "Q is the mass-weighted distance along the straight line from the higher charge's minimum (x = 0) to the lower's (x = 1). A charge's relaxation energy is its energy at the other's structure above its own minimum. Its phonon energy is from the cell's curvature along Q about that minimum, and its Huang–Rhys factor counts the phonons in its relaxation. A barrier on the curves is the least classical energy at which the two states meet, with the carrier at its band's edge. Tunnelling or a crossing off the line can make a real activation energy far lower, and a repulsive centre's field adds to it. Marcus's is (released − λ)²/4λ, for the mean relaxation energy λ, where the two are within twofold. A capture is inverted if it releases more than the final charge's relaxation energy. Light's energies are vertical ones, between the level and that band's edge. They're given where they lie in the gap and both charges keep the carrier on the defect, and don't show that it glows. A width is at half height, for a Gaussian. It takes one vibration along the line for all those in the cell, and so is narrower than they would give wherever soft and stiff ones both take part. A cross-section is for direct capture by many phonons alone, into one final structure, and is the coefficient over √(3kT/m), with the density-of-states mass. It leaves out capture through excited or hydrogen-like states, other vibrations, Auger capture and light, so a real one can be far larger. The carrier is taken to be in its band, though many oxides trap holes by themselves. A host's atom between the sites, with an empty site beside it, has sometimes just swung aside by about 1 Å, with its bonds whole. A small v is a vacancy.", "notes_with_values_in_HSE06_unless_they_name_another_method": ["Some of these results are doubtful; see the notes after them."], "band_gap_eV": {"HSE06": 7.82, "DD-r²SCAN": 10.58, "HISS": 8.97, "r²SCAN": 6.61}, "level_above_valence_band_eV": {"HSE06": 0.61, "DD-r²SCAN": 2.37, "HISS": 1.32, "r²SCAN": -0.23}, "distance_between_the_minima_u½Å": {"HSE06": 13.45, "DD-r²SCAN": 14.43, "HISS": 14.11, "r²SCAN": 13.03}, "longest_move_of_an_atom_Å": {"HSE06": 1.17, "DD-r²SCAN": 1.24, "HISS": 1.21, "r²SCAN": 1.13}, "part_of_each_relaxation_energy_from_ions_beyond_the_cell_eV": 0.33, "states": [{"charge": 4, "net_spin_μB": 1, "structure_in_HSE06": "One Si lies between the sites, with 4 O at 1.55 to 1.82 Å and 1 Si at 2.48 Å. One P lies between the sites, with 2 O at 1.73 to 1.74 Å and 1 Si at 2.60 Å. A 4-fold site of Si is empty, 1.04 Å from the Si, 4.51 Å from the Si and 3.00 Å from the P. A 4-fold site of Si is empty, 4.09 Å from the Si, 1.49 Å from the Si and 2.75 Å from the P. A 2-fold site of O is empty, 2.62 Å from the Si, 3.10 Å from the Si and 2.24 Å from the P.", "relaxation_energy_eV": {"HSE06": 2.14, "DD-r²SCAN": 2.5, "HISS": 2.4, "r²SCAN": 1.74}, "phonon_energy_meV": {"HSE06": 44, "DD-r²SCAN": 45, "HISS": 44, "r²SCAN": 43}, "Huang_Rhys_factor": {"HSE06": 44.0, "DD-r²SCAN": 51.0, "HISS": 50.0, "r²SCAN": 36.0}}, {"charge": 3, "net_spin_μB": 0, "structure_in_HSE06": "One Si lies between the sites, with 4 O at 1.58 to 1.78 Å. A 4-fold site of Si is empty, 1.53 Å from the Si and 2.45 Å from the P. A 2-fold site of O is empty, 3.15 Å from the Si and 1.76 Å from the P. The two empty sites are 1.62 Å apart. Those two atoms are 3.72 Å apart.", "relaxation_energy_eV": {"HSE06": 2.82, "DD-r²SCAN": 2.82, "HISS": 2.85, "r²SCAN": 2.84}, "phonon_energy_meV": {"HSE06": 33, "DD-r²SCAN": 33, "HISS": 33, "r²SCAN": 33}, "Huang_Rhys_factor": {"HSE06": 78.0, "DD-r²SCAN": 77.0, "HISS": 78.0, "r²SCAN": 79.0}}], "electron_capture": {"reaction": "P_O(+4) + e⁻ → P_O(+3)", "centre": "attractive", "energy_released_eV": {"HSE06": 7.21, "DD-r²SCAN": 8.21, "HISS": 7.65, "r²SCAN": 6.84}, "barrier_on_the_curves_eV": {"HSE06": "over 2.5", "DD-r²SCAN": "over 2.5", "HISS": "over 2.5", "r²SCAN": "over 2.5"}, "Marcus's_barrier_eV": {"HSE06": 2.25, "DD-r²SCAN": "over 2.5", "HISS": 2.4, "r²SCAN": 2.26}, "emitted_light_eV": {"HSE06": 4.39, "DD-r²SCAN": 5.39, "HISS": 4.8, "r²SCAN": 4.0}, "its_width_at_0_K_eV": {"HSE06": 0.48, "DD-r²SCAN": 0.48, "HISS": 0.48, "r²SCAN": 0.48}, "doubts_on_the_cross_section": "An attractive centre often captures much faster through its hydrogen-like states.", "direct_multiphonon_cross_section_at_300_K_cm²": {"HSE06": "under 1e-24", "DD-r²SCAN": "under 1e-24", "HISS": "under 1e-24", "r²SCAN": "under 1e-24"}, "in_HSE06": {"coupling_eV_per_u½Å": 0.029, "coupling_taken_at": "P_O(+3)", "Sommerfeld_factor_at_300_K": 100.0}}, "hole_capture": {"reaction": "P_O(+3) + h⁺ → P_O(+4)", "centre": "repulsive", "energy_released_eV": {"HSE06": 0.61, "DD-r²SCAN": 2.37, "HISS": 1.32, "r²SCAN": -0.23}, "barrier_on_the_curves_eV": {"DD-r²SCAN": 0.01}, "Marcus's_barrier_eV": {"HSE06": 0.35, "DD-r²SCAN": 0.01, "HISS": 0.16, "r²SCAN": 0.7}, "absorbed_light_that_frees_the_carrier_eV": {"HSE06": 3.43, "DD-r²SCAN": 5.19, "HISS": 4.17, "r²SCAN": 2.61}, "no_cross_section": "No usable electron–phonon coupling was obtained."}, "agreement_between_methods": {"the_level_lies": {"in the gap's lower half": "HSE06, DD-r²SCAN and HISS", "outside the gap": "r²SCAN"}, "the_lower_barrier_on_the_curves_is": {"the hole's": "HSE06, DD-r²SCAN, HISS and r²SCAN"}, "the_electron's_capture_is": {"inverted": "HSE06, DD-r²SCAN, HISS and r²SCAN"}, "the_hole's_capture_is": {"not inverted": "HSE06, DD-r²SCAN, HISS and r²SCAN"}, "range_of_λ_among_the_hybrids_as_percent_of_its_mean": 7}, "atoms_in_HSE06": {"orbital_that_takes_the_carrier": "By Löwdin's projections at x = 0.5 and one k-point, which can make like atoms differ, it has 75% on P1 (mostly p), and 0% on the half of the atoms that is furthest from the defect.", "bonds_and_near_distances_that_change_most_Å_from_+4_to_+3": ["Si1–O10 1.822 → 3.783", "Si1–P1 3.803 → 2.411", "Si1–Si3 2.482 → 3.115", "Si3–O10 1.743 → 1.596", "O10–Si4 1.756 → 1.618", "O8–P1 1.737 → 1.797"], "columns": "atom | place at x = 0, in Å from the defect's middle | move to x = 1, in Å | moments at x = 0 and 1, in μB | Bader charges likewise", "nearest_atoms": ["P1 | 1.75 -0.82 0.72 | -0.33 0.34 -0.23 | 0.70 0.00 | 1.58 0.92", "Si1 | 0.81 1.92 -1.74 | -0.02 -0.61 0.75 | 0.01 0.00 | 3.32 3.13", "Si2 | -1.96 -1.38 1.73 | 0.02 -0.06 0.05 | 0.00 0.00 | 3.33 3.33", "O1 | -0.56 1.59 -2.41 | 0.09 -0.36 0.45 | 0.00 0.00 | -1.67 -1.67", "O2 | 0.66 2.64 -0.35 | -0.06 -0.27 0.55 | 0.00 0.00 | -1.66 -1.65", "O3 | -2.22 -2.03 0.32 | 0.05 -0.04 0.04 | 0.00 0.00 | -1.67 -1.67", "O4 | -2.35 0.15 1.77 | 0.11 -0.04 -0.03 | 0.00 0.00 | -1.66 -1.66", "O5 | -0.44 -1.54 2.25 | -0.03 -0.12 0.13 | 0.02 0.00 | -1.67 -1.68", "O6 | 1.94 0.74 -1.66 | 0.25 0.76 -0.05 | 0.03 0.00 | -1.65 -1.68", "O7 | 3.09 -1.74 0.11 | -0.31 0.32 -0.31 | 0.07 0.00 | -1.63 -1.62", "O8 | 3.02 0.08 1.48 | -0.20 0.30 -0.26 | 0.07 0.00 | -1.63 -1.61", "O9 | -2.83 -2.36 2.94 | -0.04 -0.04 0.01 | 0.00 0.00 | -1.70 -1.70", "O10 | 1.88 2.64 -3.02 | 0.81 0.36 -0.77 | 0.00 0.00 | -1.69 -1.67", "Si3 | 2.97 1.30 -2.79 | 0.17 0.39 -0.21 | 0.00 0.00 | 3.33 3.35", "Si4 | 1.35 3.50 -4.46 | 0.15 0.04 -0.28 | 0.00 0.00 | 3.34 3.35", "O11 | 2.60 4.06 -5.30 | -0.41 0.14 -0.75 | 0.00 0.00 | -1.66 -1.67"]}, "curves_in_HSE06": {"columns": "x | Q in u½Å | the cell's energy in eV above its own minimum, of P_O(+4) | of P_O(+3). Brackets mark a point that the curve leaves out, as one charge's electrons are changing their state there or before it, and a dash one that wasn't obtained.", "points": ["-0.21 | -2.88 | 2.678 | 5.556", "-0.17 | -2.31 | 1.461 | 4.270", "-0.12 | -1.66 | 0.636 | 3.361", "-0.08 | -1.14 | 0.263 | 2.917", "0.00 | 0.00 | 0.000 | 2.485", "0.10 | 1.35 | 0.221 | 2.478", "0.20 | 2.69 | 0.701 | 2.689", "0.30 | 4.04 | 1.248 | 2.913", "0.40 | 5.38 | 1.706 | 2.984", "0.50 | 6.73 | 1.958 | 2.783", "0.60 | 8.07 | 1.963 | 2.279", "0.80 | 10.76 | 1.591 | 0.806", "0.90 | 12.11 | 1.549 | 0.225", "1.00 | 13.45 | 1.811 | 0.000", "1.08 | 14.54 | (2.292) | 0.169", "1.15 | 15.48 | (2.897) | 0.616", "1.22 | 16.46 | – | 1.418", "1.30 | 17.45 | – | 2.626"]}, "host_crystal": {"primitive_cell_Å": ["4.9192 0.0000 0.0000", "-2.4596 4.2602 0.0000", "0.0000 0.0000 5.4160"], "supercell_matrix": [[-2, 1, 0], [-2, -3, 0], [2, 1, 2]], "nearest_image_Å": 13, "means_over_directions_in_r²SCAN": {"optical_permittivity": 2.4, "static_permittivity": 4.5, "mean_longitudinal_optical_phonon_meV": 124}, "masses_of_one_band_and_valley_in_HSE06": {"electron": {"density_of_states": 0.49, "harmonic_mean": 0.49}, "hole": {"density_of_states": 4.2, "harmonic_mean": 3.0}}}, "notes_on_the_results": {"notes_with_values_in_HSE06_unless_they_name_another_method": ["This P_O(+4) lies 1.14 eV above the lowest that was found at that charge, and so is metastable. The level between the two charges' lowest states is at 1.75 eV from the valence band's edge.", "In P_O(+4), P has left its site.", "In P_O(+3), P has left its site.", "P_O(+3) is never the lowest charge (a negative U), by at least 0.25 eV: +4 and +2 are equal at 1.50 eV from the valence band's edge.", "In HSE06, DD-r²SCAN, HISS and r²SCAN the charge correction of P_O(+4) is large or fits poorly, so the level is less sure.", "In HSE06, DD-r²SCAN, HISS and r²SCAN the charge correction of P_O(+3) is large or fits poorly, so the level is less sure.", "In HSE06, DD-r²SCAN, HISS and r²SCAN a curve has a hump between the minima, so the straight line is a poor path, and its barriers, phonon energies and cross-sections may be far off.", "In r²SCAN the level lies outside the gap, so one of the two charges would give up its carrier to a band.", "In r²SCAN the relaxation energy of P_O(+4) is from a calculated point that the curves leave out, where the carrier has partly spread. The extended curve passes above it, at 1.98 eV, since the spreading lowers that point and the extension can overshoot.", "A level that involves a strongly relaxed state can depend on the cell. "]}, "run_times": ["HSE06 relaxation and search for lower electronic states in our DFT code, 4 runs (144 atoms): 17 to 86 s each on one H200.", "HSE06 in our DFT code: both charges' relaxations, the points of both curves, and the searches for lower electronic states (144 atoms): 147 s on one H200.", "HSE06 relaxation of the perfect supercell, and band edges in the primitive cell, in our DFT code (144 atoms): 15 s on one H200.", "HSE06 electron–phonon couplings with the band edges in our DFT code (144 atoms): 96 s on one H200.", "DD-r²SCAN in our DFT code: both charges' relaxations, the points of both curves, and the searches for lower electronic states (144 atoms): 331 s on one H200.", "DD-r²SCAN relaxation of the perfect supercell, and band edges in the primitive cell, in our DFT code (144 atoms): 14 s on one H200.", "HISS in our DFT code: both charges' relaxations, the points of both curves, and the searches for lower electronic states (144 atoms): 218 s on one H200.", "HISS relaxation of the perfect supercell, and band edges in the primitive cell, in our DFT code (144 atoms): 24 s on one H200.", "r²SCAN in our DFT code: both charges' relaxations, the points of both curves, and the searches for lower electronic states (144 atoms): 610 s on 32 vCPUs (AMD EPYC).", "r²SCAN relaxation of the perfect supercell, and band edges in the primitive cell, in our DFT code (144 atoms): 10 s on 32 vCPUs (AMD EPYC)."]}